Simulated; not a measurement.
{"formula": "Li6Nb2O7", "space_group": "P-1", "property": "phonon spectrum", "method": {"name": "harmonic phonons by finite displacements in r²SCAN", "program": "Our DFT code for the forces and phonopy 4.13 for the interpolation, with our own scripts for the force constants and sums", "known_error": "In our tests of r²SCAN, 11 of 136 crystals with a measured structure had an imaginary mode, and in 7 crystals whose lowest mode was at 20i to 73i cm⁻¹, VASP's lay within 9 cm⁻¹ of it."}, "notes": ["The force constants are from frozen waves at 8 distinct wavevectors, on a superlattice that is at least 10 Å across.", "The LO–TO splitting is from Born charges and ε∞ found by perturbation theory in our DFT code with r²SCAN.", "The optical frequencies at Γ are without the shift of the longitudinal modes.", "The zone's boundary is listed only where a wave doubles the cell.", "The dispersion's lines are in the reciprocal axes of the conventional cell, and run from Γ up to the wave that doubles the primitive cell. A point with * is interpolated, which is least sure for the lowest branches, and can make a real mode imaginary. At ζ = 0 the longitudinal modes have their shift for that direction.", "A negative frequency is an imaginary one.", "Wavevectors q are in the reciprocal axes of the conventional cell."], "caution": "Some of these results are doubtful; see the notes after them.", "structure": {"cell": {"a": 5.154, "b": 5.253, "c": 5.937, "alpha": 85.35, "beta": 70.21, "gamma": 76.77}, "sites": [["Li", "2i", 0.2507, 0.5789, 0.4518], ["Li", "2i", 0.2565, 0.1155, 0.1548], ["Li", "2i", 0.3135, 0.1348, 0.688], ["Nb", "2i", 0.2732, 0.6286, 0.9397], ["O", "1a", 0, 0, 0], ["O", "2i", 0.0015, 0.4837, 0.2298], ["O", "2i", 0.4698, 0.7561, 0.1458], ["O", "2i", 0.4877, 0.7522, 0.6389]], "relaxed_in": "r²SCAN", "starting_structure": "a calculated one from the Open Quantum Materials Database"}, "values": {"has_imaginary_modes": true, "most_imaginary_frequency_cm-1": -53, "most_imaginary_at": "q = (0, 1/2, 0)", "highest_frequency_cm-1": 815, "optical_frequencies_at_gamma_cm-1": [-50, 126, 182, 187, 208, 253, 256, 258, 263, 267, 277, 282, 293, 314, 315, 333, 351, 361, 373, 375, 403, 411, 416, 437, 438, 444, 458, 463, 470, 482, 483, 497, 517, 518, 529, 529, 571, 580, 610, 621, 678, 741], "highest_longitudinal_frequency_at_gamma_cm-1": 814, "frequencies_at_zone_boundary_cm-1": {"q = (0, 1/2, 0)": [-53, 105, 107, 112, 149, 184, 197, 202, 213, 239, 256, 265, 286, 287, 294, 295, 303, 312, 328, 356, 373, 380, 382, 386, 399, 409, 418, 419, 443, 467, 472, 479, 488, 497, 501, 521, 524, 529, 553, 584, 597, 649, 654, 735, 766], "q = (1/2, 0, 0)": [38, 93, 137, 146, 157, 159, 202, 223, 224, 245, 249, 258, 265, 290, 308, 313, 315, 329, 339, 341, 353, 356, 372, 385, 392, 402, 405, 431, 441, 445, 479, 482, 485, 499, 508, 524, 528, 548, 553, 604, 606, 617, 693, 714, 740], "q = (1/2, 1/2, 0)": [52, 79, 140, 146, 168, 188, 204, 219, 225, 238, 240, 265, 275, 282, 293, 295, 310, 332, 343, 350, 351, 364, 371, 374, 396, 402, 407, 437, 445, 453, 463, 464, 487, 495, 500, 516, 540, 542, 563, 592, 600, 637, 644, 726, 742], "q = (0, 0, 1/2)": [59, 80, 102, 143, 162, 190, 198, 210, 219, 243, 251, 265, 269, 287, 290, 318, 322, 324, 352, 353, 369, 386, 396, 398, 414, 415, 426, 430, 441, 444, 455, 484, 485, 492, 501, 511, 518, 539, 548, 580, 580, 625, 634, 765, 786], "q = (0, 1/2, 1/2)": [67, 108, 135, 152, 170, 178, 193, 219, 224, 229, 252, 258, 280, 306, 309, 311, 330, 334, 340, 351, 363, 374, 388, 398, 401, 408, 421, 426, 435, 437, 464, 471, 482, 487, 513, 515, 519, 521, 547, 576, 612, 639, 699, 701, 788], "q = (1/2, 0, 1/2)": [104, 114, 134, 160, 165, 165, 206, 212, 219, 239, 252, 264, 269, 282, 283, 309, 323, 329, 350, 350, 356, 378, 380, 389, 399, 401, 424, 427, 459, 466, 469, 474, 494, 499, 506, 509, 524, 534, 556, 579, 599, 612, 626, 736, 738], "q = (1/2, 1/2, 1/2)": [111, 123, 146, 152, 172, 186, 197, 208, 217, 219, 253, 257, 277, 280, 301, 303, 329, 330, 337, 348, 362, 372, 383, 390, 391, 401, 420, 435, 459, 460, 463, 471, 490, 501, 505, 518, 521, 535, 540, 568, 572, 635, 677, 689, 735]}, "dispersion_cm-1": {"(ζ, 0, 0)": {"ζ = 0": [0, 0, 0, 28, 126, 187, 193, 209, 253, 256, 258, 267, 271, 282, 285, 307, 314, 320, 333, 351, 368, 375, 379, 403, 411, 417, 437, 438, 444, 458, 470, 476, 483, 497, 507, 518, 519, 529, 546, 579, 611, 620, 676, 710, 741], "ζ = 1/4*": [12, 70, 83, 128, 139, 168, 199, 210, 228, 234, 255, 267, 279, 285, 298, 305, 314, 326, 344, 348, 365, 366, 372, 381, 403, 415, 420, 434, 447, 453, 468, 475, 488, 501, 509, 520, 527, 539, 551, 591, 609, 618, 685, 711, 742], "ζ = 1/2": [38, 93, 137, 146, 157, 159, 202, 223, 224, 245, 249, 258, 265, 290, 308, 313, 315, 329, 339, 341, 353, 356, 372, 385, 392, 402, 405, 431, 441, 445, 479, 482, 485, 499, 508, 524, 528, 548, 553, 604, 606, 617, 693, 714, 740]}, "(0, ζ, 0)": {"ζ = 0": [-46, 0, 0, 0, 126, 182, 187, 209, 253, 257, 258, 265, 267, 282, 293, 302, 314, 319, 333, 351, 361, 375, 382, 403, 411, 418, 438, 444, 444, 458, 463, 470, 483, 485, 515, 518, 529, 529, 564, 579, 611, 614, 652, 741, 767], "ζ = 1/4*": [-51, 58, 71, 120, 125, 168, 196, 213, 229, 248, 256, 260, 277, 281, 293, 300, 312, 322, 331, 355, 361, 370, 385, 395, 406, 416, 426, 434, 445, 460, 466, 479, 484, 493, 507, 519, 525, 529, 566, 577, 601, 635, 652, 738, 767], "ζ = 1/2": [-53, 105, 107, 112, 149, 184, 197, 202, 213, 239, 256, 265, 286, 287, 294, 295, 303, 312, 328, 356, 373, 380, 382, 386, 399, 409, 418, 419, 443, 467, 472, 479, 488, 497, 501, 521, 524, 529, 553, 584, 597, 649, 654, 735, 766]}, "(0, 0, ζ)": {"ζ = 0": [0, 0, 0, 96, 126, 183, 187, 214, 253, 256, 258, 265, 267, 282, 283, 304, 314, 315, 333, 351, 361, 375, 393, 403, 411, 418, 438, 438, 444, 458, 470, 478, 483, 483, 498, 518, 520, 529, 564, 579, 610, 611, 646, 741, 800], "ζ = 1/4*": [41, 56, 98, 102, 144, 186, 193, 205, 235, 252, 258, 262, 271, 283, 288, 308, 321, 326, 337, 348, 370, 373, 399, 402, 407, 423, 430, 436, 443, 449, 466, 474, 486, 490, 497, 515, 524, 529, 557, 580, 590, 620, 642, 751, 795], "ζ = 1/2": [59, 80, 102, 143, 162, 190, 198, 210, 219, 243, 251, 265, 269, 287, 290, 318, 322, 324, 352, 353, 369, 386, 396, 398, 414, 415, 426, 430, 441, 444, 455, 484, 485, 492, 501, 511, 518, 539, 548, 580, 580, 625, 634, 765, 786]}}, "density_of_states": {"bin_width_cm-1": 50, "percent_of_modes": [1, 3, 5, 6, 9, 10, 10, 11, 11, 10, 10, 5, 4, 2, 3, 1, 0], "percent_imaginary": 0.3}, "mean_frequency_cm-1": null, "zero_point_energy_meV_per_atom": null, "vibrational_entropy_J_per_K_mol_atoms": null, "isochoric_heat_capacity_J_per_K_mol_atoms": null}, "ground_state": {"method": "r²SCAN", "program": "our DFT code", "energy_above_hull_meV_per_atom": 66, "magnetic_order": "none"}, "notes_on_the_results": {"notes": ["There are imaginary modes at 2 of the 8 wavevectors that were calculated. The lowest calculated mode is 53i cm⁻¹ at q = (0, 1/2, 0). It has 76% of its kinetic energy on Li and 16% on O. Li moves furthest. So the crystal would distort at 0 K, unless zero-point motion prevents it. Heat can make such a structure stable, which harmonic phonons can't show.", "The sums over the modes don't count as values, since they need every mode to be real. With every imaginary mode, which is 0.3% of all, taken as a real one of the same size, the sums over the zone give a mean frequency of 382 cm⁻¹, a zero-point energy of 71.1 meV per atom, and at 298 K an entropy of 16.4 and a heat capacity of 18.6 J/(K·mol of atoms).", "The remaining notes are on the crystal's structure and ground state.", "In r²SCAN, a gap as narrow as this crystal's is often half the real one, or less."]}, "run_times": {"this_property": ["Our DFT code, r²SCAN single point, 217 runs: from 12 s (15 atoms, 384 k-points) to 43 s (30 atoms, 192 k-points) on 16 vCPUs (AMD EPYC), summing to 93 min.", "Our DFT code, r²SCAN DFPT permittivity and Born charges with their ground state (15 atoms, 280 k-points, further k-points of its own for the field's response): 2.6 min on 16 vCPUs (AMD EPYC).", "phonopy, phonon spectrum and thermal properties from given force constants (15 atoms): 11 s on 4 vCPUs (AMD EPYC).", "phonopy, phonon density of states from given force constants (15 atoms): 5 s on 4 vCPUs (AMD EPYC).", "phonopy, phonon dispersion from given force constants (15 atoms): 2 s on 4 vCPUs (AMD EPYC).", "Together these used 26 vCPU-hours."]}}